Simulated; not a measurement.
{"material": "amorphous Ga₀.₇La₀.₃O₁.₅ on GaN", "family": "amorphous insulators on GaN and silicon carbide", "design": {"channel": "GaN", "host": "Ga", "guest": "La", "share": 0.3, "nitrogen": 0}, "what": "one periodic stack of amorphous Ga₀.₇La₀.₃O₁.₅ and GaN(0001), with two interfaces", "formula": "Ga152La14H18N120O78", "method": "Quenched from the melt with the learned potential PET-MAD, and partly relaxed in r²SCAN with the channel's inner planes held. The barriers use this stack's line-up, HSE06 edges for the channel, and dielectric-dependent PBE0 edges for the vibrating glass. The channel is two mirrored halves, whose backs are capped with hydrogen and face each other across a gap.", "check_against_measurements": {"summary": "Barriers for holes were compared with 18 photoemission values from three groups, mostly of simple oxides on GaN. A change of insulator within one group's values was 0.63 eV off, against 1.03 eV for predicting no change, but among the metal oxides alone it was hardly better than predicting no change. Barriers for electrons failed the same check (1.6 eV off, no better than no change), and oxynitrides, the interface's own dipole and the other properties are unchecked.", "properties": {"barrier for holes": {"bar": "missed, with an error in a change of 0.63 eV, where 0.5 was allowed and predicting no change gives 1.03", "least_change_taken_as_resolved": "0.65 eV"}}, "failed": {"barrier for electrons": "an error in a change of 1.63 eV, against a bar of 0.50 and 1.60 for predicting no change"}}, "known_limit": "Against 12 measured cases on GaN and SiC, ten of this method's conduction edges were within about 0.8 eV, as often high as low. MgO's was about 3 eV too low, and that of an oxide of Al and Ti 1.5 eV too high. So a change in the barrier for electrons between insulators was no better than predicting none.", "caveats": ["By our own rule, a cell is partly crystallised if its cations' strongest Bragg peak is over half a perfect crystal's. Glassy ones have 0.15 to 0.4 of it, and some lie between.", "The hybrid's gaps of these glasses can miss those of real films by about 2 eV either way. Silica's is 9.9 eV against a measured 8.9 (Afanas'ev and Stesmans, 2000), and MgO's barriers on GaN are 2.3 eV for holes and 0.1 for electrons, against a measured 1.2 and 2.8 (Supardan and colleagues, 2019)."], "against_photoemission": "This very pair wasn't compared. In the check's Ga₂O₃ on GaN, the insulator's conduction edge over the channel's valence edge is 0.38 eV below one group's measured value, and the barrier for holes is within 0.1 eV of one group's measured value. This design may miss by another amount.", "quench_ps": 13.8, "partly_crystallised": false, "strongest_bragg_peak_of_the_cations": 0.259, "barriers_ev": {"electrons": 1.294, "holes": 0.617}, "r2scan_gap_at_one_k_point_ev": 2.138, "largest_force_left_ev_angstrom": 0.096, "structure_from_learned_potential": {"lattice_angstrom": [[9.567, 5.524, 0.0], [-9.567, 5.524, 0.0], [0.0, 0.0, 46.269]], "sites_fractional": [["Ga", 0.0029, 0.4963, 0.6081], ["Ga", 0.1631, 0.8287, 0.6069], ["Ga", 0.9965, 0.9947, 0.6052], ["Ga", 0.1697, 0.3364, 0.6077], ["Ga", 0.3332, 0.6686, 0.6072], ["Ga", 0.3334, 0.1668, 0.5987], ["Ga", 0.4974, 0.5026, 0.6059], ["Ga", 0.6677, 0.8356, 0.606], ["Ga", 0.5033, 0.005, 0.6049], ["Ga", 0.6696, 0.3356, 0.6037], ["Ga", 0.8339, 0.667, 0.6058], ["Ga", 0.836, 0.1666, 0.6067], ["N", 0.1668, 0.6654, 0.5929], ["N", 0.3313, 0.9981, 0.5926], ["N", 0.1647, 0.1654, 0.5932], ["N", 0.333, 0.5025, 0.5927], ["N", 0.4996, 0.8347, 0.5924], ["N", 0.4992, 0.3357, 0.5916], ["N", 0.6657, 0.6672, 0.5926], ["N", 0.8341, 0.0006, 0.592], ["N", 0.671, 0.1692, 0.5919], ["N", 0.8388, 0.5021, 0.5925], ["N", 0.0001, 0.8319, 0.5918], ["N", 0.0021, 0.3306, 0.5926], ["Ga", 0.1665, 0.6658, 0.5507], ["Ga", 0.3327, 0.9975, 0.5494], ["Ga", 0.1644, 0.1669, 0.5497], ["Ga", 0.333, 0.5007, 0.5504], ["Ga", 0.4997, 0.8326, 0.5503], ["Ga", 0.5015, 0.3355, 0.5489], ["Ga", 0.6669, 0.6672, 0.5503], ["Ga", 0.8329, 0.0002, 0.55], ["Ga", 0.668, 0.1668, 0.5498], ["Ga", 0.8357, 0.5012, 0.5503], ["Ga", 0.0, 0.8328, 0.55], ["Ga", 0.0001, 0.3333, 0.5506], ["N", 0.0, 0.5, 0.5364], ["N", 0.1667, 0.8333, 0.5364], ["N", 0.0, 0.0, 0.5364], ["N", 0.1667, 0.3333, 0.5364], ["N", 0.3333, 0.6667, 0.5364], ["N", 0.3333, 0.1667, 0.5364], ["N", 0.5, 0.5, 0.5364], ["N", 0.6667, 0.8333, 0.5364], ["N", 0.5, 0.0, 0.5364], ["N", 0.6667, 0.3333, 0.5364], ["N", 0.8333, 0.6667, 0.5364], ["N", 0.8333, 0.1667, 0.5364], ["Ga", 0.0, 0.5, 0.4941], ["Ga", 0.1667, 0.8333, 0.4941], ["Ga", 0.0, 0.0, 0.4941], ["Ga", 0.1667, 0.3333, 0.4941], ["Ga", 0.3333, 0.6667, 0.4941], ["Ga", 0.3333, 0.1667, 0.4941], ["Ga", 0.5, 0.5, 0.4941], ["Ga", 0.6667, 0.8333, 0.4941], ["Ga", 0.5, 0.0, 0.4941], ["Ga", 0.6667, 0.3333, 0.4941], ["Ga", 0.8333, 0.6667, 0.4941], ["Ga", 0.8333, 0.1667, 0.4941], ["N", 0.1667, 0.6667, 0.4803], ["N", 0.3333, 1.0, 0.4803], ["N", 0.1667, 0.1667, 0.4803], ["N", 0.3333, 0.5, 0.4803], ["N", 0.5, 0.8333, 0.4803], ["N", 0.5, 0.3333, 0.4803], ["N", 0.6667, 0.6667, 0.4803], ["N", 0.8333, 1.0, 0.4803], ["N", 0.6667, 0.1667, 0.4803], ["N", 0.8333, 0.5, 0.4803], ["N", 0.0, 0.8333, 0.4803], ["N", 1.0, 0.3333, 0.4803], ["Ga", 0.1667, 0.6667, 0.438], ["Ga", 0.3333, 1.0, 0.438], ["Ga", 0.1667, 0.1667, 0.438], ["Ga", 0.3333, 0.5, 0.438], ["Ga", 0.5, 0.8333, 0.438], ["Ga", 0.5, 0.3333, 0.438], ["Ga", 0.6667, 0.6667, 0.438], ["Ga", 0.8333, 1.0, 0.438], ["Ga", 0.6667, 0.1667, 0.438], ["Ga", 0.8333, 0.5, 0.438], ["Ga", 0.0, 0.8333, 0.438], ["Ga", 1.0, 0.3333, 0.438], ["N", 0.0, 0.5, 0.4242], ["N", 0.1667, 0.8333, 0.4242], ["N", 0.0, 0.0, 0.4242], ["N", 0.1667, 0.3333, 0.4242], ["N", 0.3333, 0.6667, 0.4242], ["N", 0.3333, 0.1667, 0.4242], ["N", 0.5, 0.5, 0.4242], ["N", 0.6667, 0.8333, 0.4242], ["N", 0.5, 0.0, 0.4242], ["N", 0.6667, 0.3333, 0.4242], ["N", 0.8333, 0.6667, 0.4242], ["N", 0.8333, 0.1667, 0.4242], ["Ga", 0.0, 0.5, 0.3819], ["Ga", 0.1667, 0.8333, 0.3819], ["Ga", 0.0, 0.0, 0.3819], ["Ga", 0.1667, 0.3333, 0.3819], ["Ga", 0.3333, 0.6667, 0.3819], ["Ga", 0.3333, 0.1667, 0.3819], ["Ga", 0.5, 0.5, 0.3819], ["Ga", 0.6667, 0.8333, 0.3819], ["Ga", 0.5, 0.0, 0.3819], ["Ga", 0.6667, 0.3333, 0.3819], ["Ga", 0.8333, 0.6667, 0.3819], ["Ga", 0.8333, 0.1667, 0.3819], ["N", 0.1667, 0.6667, 0.368], ["N", 0.3333, 1.0, 0.368], ["N", 0.1667, 0.1667, 0.368], ["N", 0.3333, 0.5, 0.368], ["N", 0.5, 0.8333, 0.368], ["N", 0.5, 0.3333, 0.368], ["N", 0.6667, 0.6667, 0.368], ["N", 0.8333, 1.0, 0.368], ["N", 0.6667, 0.1667, 0.368], ["N", 0.8333, 0.5, 0.368], ["N", 0.0, 0.8333, 0.368], ["N", 1.0, 0.3333, 0.368], ["H", 0.3333, 1.0, 0.346], ["H", 0.1667, 0.1667, 0.346], ["H", 0.3333, 0.5, 0.346], ["H", 0.5, 0.8333, 0.346], ["H", 0.6667, 0.6667, 0.346], ["H", 0.6667, 0.1667, 0.346], ["H", 0.8333, 0.5, 0.346], ["H", 0.0, 0.8333, 0.346], ["H", 1.0, 0.3333, 0.346], ["Ga", 0.9989, 0.497, 0.9997], ["Ga", 0.1647, 0.8303, 0.0015], ["Ga", 0.9949, 0.9942, 0.0005], ["Ga", 0.1667, 0.3306, 0.999], ["Ga", 0.3289, 0.6634, 0.9973], ["Ga", 0.3322, 0.1633, 0.0038], ["Ga", 0.4983, 0.5004, 0.0033], ["Ga", 0.6655, 0.8313, 0.9983], ["Ga", 0.5039, 0.9976, 0.0013], ["Ga", 0.667, 0.3324, 0.0015], ["Ga", 0.8322, 0.6694, 0.0005], ["Ga", 0.8294, 0.163, 0.9974], ["N", 0.1642, 0.6629, 0.0138], ["N", 0.3353, 0.998, 0.0145], ["N", 0.164, 0.1623, 0.0138], ["N", 0.3283, 0.498, 0.014], ["N", 0.4977, 0.8276, 0.0131], ["N", 0.4991, 0.3303, 0.0149], ["N", 0.6664, 0.6681, 0.0145], ["N", 0.8309, 0.9986, 0.0133], ["N", 0.6677, 0.167, 0.0141], ["N", 0.8329, 0.5005, 0.0137], ["N", 0.9995, 0.8323, 0.0147], ["N", 0.9979, 0.329, 0.0124], ["Ga", 0.1668, 0.6657, 0.0559], ["Ga", 0.3339, 0.9992, 0.0567], ["Ga", 0.1656, 0.1663, 0.0563], ["Ga", 0.3317, 0.5001, 0.056], ["Ga", 0.4996, 0.8314, 0.0555], ["Ga", 0.5005, 0.3332, 0.0571], ["Ga", 0.6675, 0.6681, 0.0564], ["Ga", 0.8325, 1.0, 0.0556], ["Ga", 0.6676, 0.1668, 0.0562], ["Ga", 0.834, 0.5007, 0.0561], ["Ga", 1.0, 0.8333, 0.0565], ["Ga", 0.9993, 0.3323, 0.0552], ["N", 0.0, 0.5, 0.07], ["N", 0.1667, 0.8333, 0.07], ["N", 0.0, 0.0, 0.07], ["N", 0.1667, 0.3333, 0.07], ["N", 0.3333, 0.6667, 0.07], ["N", 0.3333, 0.1667, 0.07], ["N", 0.5, 0.5, 0.07], ["N", 0.6667, 0.8333, 0.07], ["N", 0.5, 0.0, 0.07], ["N", 0.6667, 0.3333, 0.07], ["N", 0.8333, 0.6667, 0.07], ["N", 0.8333, 0.1667, 0.07], ["Ga", 0.0, 0.5, 0.1123], ["Ga", 0.1667, 0.8333, 0.1123], ["Ga", 0.0, 0.0, 0.1123], ["Ga", 0.1667, 0.3333, 0.1123], ["Ga", 0.3333, 0.6667, 0.1123], ["Ga", 0.3333, 0.1667, 0.1123], ["Ga", 0.5, 0.5, 0.1123], ["Ga", 0.6667, 0.8333, 0.1123], ["Ga", 0.5, 0.0, 0.1123], ["Ga", 0.6667, 0.3333, 0.1123], ["Ga", 0.8333, 0.6667, 0.1123], ["Ga", 0.8333, 0.1667, 0.1123], ["N", 0.1667, 0.6667, 0.1261], ["N", 0.3333, 1.0, 0.1261], ["N", 0.1667, 0.1667, 0.1261], ["N", 0.3333, 0.5, 0.1261], ["N", 0.5, 0.8333, 0.1261], ["N", 0.5, 0.3333, 0.1261], ["N", 0.6667, 0.6667, 0.1261], ["N", 0.8333, 1.0, 0.1261], ["N", 0.6667, 0.1667, 0.1261], ["N", 0.8333, 0.5, 0.1261], ["N", 0.0, 0.8333, 0.1261], ["N", 1.0, 0.3333, 0.1261], ["Ga", 0.1667, 0.6667, 0.1684], ["Ga", 0.3333, 1.0, 0.1684], ["Ga", 0.1667, 0.1667, 0.1684], ["Ga", 0.3333, 0.5, 0.1684], ["Ga", 0.5, 0.8333, 0.1684], ["Ga", 0.5, 0.3333, 0.1684], ["Ga", 0.6667, 0.6667, 0.1684], ["Ga", 0.8333, 1.0, 0.1684], ["Ga", 0.6667, 0.1667, 0.1684], ["Ga", 0.8333, 0.5, 0.1684], ["Ga", 0.0, 0.8333, 0.1684], ["Ga", 1.0, 0.3333, 0.1684], ["N", 0.0, 0.5, 0.1822], ["N", 0.1667, 0.8333, 0.1822], ["N", 0.0, 0.0, 0.1822], ["N", 0.1667, 0.3333, 0.1822], ["N", 0.3333, 0.6667, 0.1822], ["N", 0.3333, 0.1667, 0.1822], ["N", 0.5, 0.5, 0.1822], ["N", 0.6667, 0.8333, 0.1822], ["N", 0.5, 0.0, 0.1822], ["N", 0.6667, 0.3333, 0.1822], ["N", 0.8333, 0.6667, 0.1822], ["N", 0.8333, 0.1667, 0.1822], ["Ga", 0.0, 0.5, 0.2245], ["Ga", 0.1667, 0.8333, 0.2245], ["Ga", 0.0, 0.0, 0.2245], ["Ga", 0.1667, 0.3333, 0.2245], ["Ga", 0.3333, 0.6667, 0.2245], ["Ga", 0.3333, 0.1667, 0.2245], ["Ga", 0.5, 0.5, 0.2245], ["Ga", 0.6667, 0.8333, 0.2245], ["Ga", 0.5, 0.0, 0.2245], ["Ga", 0.6667, 0.3333, 0.2245], ["Ga", 0.8333, 0.6667, 0.2245], ["Ga", 0.8333, 0.1667, 0.2245], ["N", 0.1667, 0.6667, 0.2384], ["N", 0.3333, 1.0, 0.2384], ["N", 0.1667, 0.1667, 0.2384], ["N", 0.3333, 0.5, 0.2384], ["N", 0.5, 0.8333, 0.2384], ["N", 0.5, 0.3333, 0.2384], ["N", 0.6667, 0.6667, 0.2384], ["N", 0.8333, 1.0, 0.2384], ["N", 0.6667, 0.1667, 0.2384], ["N", 0.8333, 0.5, 0.2384], ["N", 0.0, 0.8333, 0.2384], ["N", 1.0, 0.3333, 0.2384], ["H", 0.3333, 1.0, 0.2604], ["H", 0.1667, 0.1667, 0.2604], ["H", 0.3333, 0.5, 0.2604], ["H", 0.5, 0.8333, 0.2604], ["H", 0.6667, 0.6667, 0.2604], ["H", 0.6667, 0.1667, 0.2604], ["H", 0.8333, 0.5, 0.2604], ["H", 0.0, 0.8333, 0.2604], ["H", 1.0, 0.3333, 0.2604], ["Ga", 0.5951, 0.7919, 0.7106], ["La", 0.6732, 0.8335, 0.8691], ["O", 0.2162, 0.796, 0.7261], ["O", 0.9673, 0.7179, 0.6961], ["Ga", 0.9555, 0.0802, 0.8195], ["Ga", 0.9411, 0.8463, 0.7865], ["O", 0.3237, 0.8151, 0.8123], ["O", 0.6713, 0.3136, 0.8578], ["O", 0.4923, 0.6064, 0.7028], ["O", 0.668, 0.8682, 0.6457], ["Ga", 0.8306, 0.5162, 0.9475], ["O", 0.0732, 0.4067, 0.7554], ["O", 0.6747, 0.8385, 0.9583], ["O", 0.7802, 0.2016, 0.7517], ["O", 0.6563, 0.3448, 0.6426], ["O", 0.3094, 0.9628, 0.9105], ["La", 0.6691, 0.2044, 0.6786], ["O", 0.2708, 0.0327, 0.754], ["O", 0.9979, 0.9868, 0.9598], ["La", 0.8846, 0.0533, 0.7414], ["O", 0.4612, 0.6225, 0.8737], ["O", 0.3445, 0.3131, 0.6949], ["O", 0.5107, 0.0172, 0.6444], ["O", 0.6288, 0.8523, 0.7488], ["Ga", 0.8339, 0.8539, 0.935], ["La", 0.1419, 0.6526, 0.6833], ["O", 0.1375, 0.8105, 0.646], ["Ga", 0.6658, 0.5042, 0.6589], ["Ga", 0.4393, 0.934, 0.8906], ["Ga", 0.0408, 0.0146, 0.8812], ["Ga", 0.8198, 0.4671, 0.8408], ["O", 0.3093, 0.6483, 0.958], ["O", 0.7545, 0.6832, 0.7809], ["Ga", 0.6493, 0.7783, 0.7844], ["O", 0.1872, 0.8471, 0.9623], ["Ga", 0.5002, 0.3418, 0.9473], ["O", 0.0804, 0.0403, 0.7985], ["Ga", 0.3817, 0.68, 0.803], ["O", 0.6655, 0.3569, 0.9604], ["O", 0.3007, 0.3193, 0.7862], ["O", 0.1363, 0.9899, 0.6927], ["O", 0.3505, 0.689, 0.6476], ["O", 0.4835, 0.5952, 0.7862], ["La", 0.1564, 0.6753, 0.9262], ["Ga", 0.501, 0.8574, 0.6585], ["O", 0.8987, 0.2701, 0.8763], ["O", 0.8923, 0.5519, 0.91], ["O", 0.7835, 0.9006, 0.6995], ["O", 0.2034, 0.4721, 0.6937], ["Ga", 0.8468, 0.0046, 0.665], ["O", 0.6076, 0.1095, 0.9065], ["O", 0.1252, 0.16, 0.9077], ["O", 0.8488, 0.1638, 0.6473], ["O", 0.7041, 0.6965, 0.9095], ["O", 0.5011, 0.501, 0.6465], ["Ga", 0.0357, 0.3336, 0.6699], ["Ga", 0.9164, 0.371, 0.7354], ["O", 0.9051, 0.5267, 0.7449], ["Ga", 0.0038, 0.8359, 0.6655], ["O", 0.8131, 0.995, 0.9129], ["O", 0.8051, 0.151, 0.958], ["O", 0.4623, 0.3671, 0.9115], ["Ga", 0.1291, 0.8994, 0.7275], ["Ga", 0.1576, 0.1401, 0.9454], ["La", 0.9841, 0.2706, 0.9224], ["O", 0.7709, 0.3985, 0.8013], ["O", 0.5199, 0.8448, 0.9101], ["Ga", 0.2849, 0.5888, 0.8687], ["O", 0.6584, 0.4355, 0.6949], ["Ga", 0.3553, 0.475, 0.6733], ["O", 0.5332, 0.4171, 0.7475], ["Ga", 0.164, 0.1644, 0.6993], ["Ga", 0.5096, 0.964, 0.8246], ["O", 0.8202, 0.6646, 0.6457], ["Ga", 0.9922, 0.3342, 0.842], ["La", 0.5729, 0.4431, 0.7964], ["O", 0.0337, 0.7632, 0.801], ["O", 0.8262, 0.6289, 0.8529], ["La", 0.4521, 0.5959, 0.9252], ["O", 0.9042, 0.3467, 0.6963], ["O", 0.5078, 0.0024, 0.9612], ["O", 0.4904, 0.4837, 0.9645], ["O", 0.3088, 0.67, 0.7656], ["O", 0.9999, 0.1595, 0.6887], ["O", 0.4211, 0.0088, 0.8549], ["O", 0.1928, 0.344, 0.647], ["Ga", 0.7479, 0.2238, 0.7911], ["O", 0.9089, 0.973, 0.8523], ["O", 0.8386, 0.6781, 0.9605], ["La", 0.4351, 0.9505, 0.7474], ["O", 0.1603, 0.2982, 0.9595], ["O", 0.5048, 0.1526, 0.7142], ["O", 0.2636, 0.5289, 0.8282], ["O", 0.9664, 0.8704, 0.7459], ["O", 0.9674, 0.9609, 0.645], ["O", 0.004, 0.5041, 0.8363], ["La", 0.1643, 0.8374, 0.8445], ["Ga", 0.4927, 0.3107, 0.7154], ["O", 0.1374, 0.1857, 0.7388], ["O", 0.5153, 0.8946, 0.6975], ["La", 0.3076, 0.4718, 0.7447], ["O", 0.561, 0.8176, 0.8157], ["O", 0.2674, 0.7439, 0.877], ["O", 0.9785, 0.4909, 0.9595], ["O", 0.8302, 0.9431, 0.7905], ["O", 0.1911, 0.0429, 0.8595], ["O", 0.8877, 0.21, 0.8114], ["La", 0.4153, 0.2142, 0.8743], ["Ga", 0.7073, 0.1807, 0.8731], ["O", 0.9712, 0.8495, 0.9028], ["Ga", 0.211, 0.1412, 0.7711], ["Ga", 0.8367, 0.6642, 0.8919], ["Ga", 0.3487, 0.9943, 0.9483], ["O", 0.1852, 0.4896, 0.9013], ["O", 0.1033, 0.2525, 0.8395], ["La", 0.7828, 0.6262, 0.7296], ["La", 0.0779, 0.5971, 0.7822], ["Ga", 0.659, 0.9948, 0.9356], ["O", 0.0223, 0.476, 0.6468], ["Ga", 0.277, 0.3634, 0.8241], ["O", 0.6609, 0.0256, 0.851], ["O", 0.3353, 0.1589, 0.9596], ["O", 0.5641, 0.0832, 0.7929], ["O", 0.4287, 0.3616, 0.8377]]}, "structure_after_r2scan": {"lattice_angstrom": [[9.567, 5.524, 0.0], [-9.567, 5.524, 0.0], [0.0, 0.0, 46.269]], "sites_fractional": [["Ga", 0.0027, 0.4976, 0.6085], ["Ga", 0.1629, 0.8299, 0.6072], ["Ga", 0.996, 0.9958, 0.6055], ["Ga", 0.1692, 0.3379, 0.6079], ["Ga", 0.3332, 0.6694, 0.6077], ["Ga", 0.3335, 0.168, 0.5995], ["Ga", 0.4971, 0.5039, 0.6062], ["Ga", 0.6675, 0.8369, 0.6065], ["Ga", 0.503, 0.006, 0.6053], ["Ga", 0.6694, 0.3365, 0.6041], ["Ga", 0.834, 0.6681, 0.6061], ["Ga", 0.8355, 0.1679, 0.607], ["N", 0.1671, 0.6667, 0.5931], ["N", 0.3312, 0.9993, 0.5926], ["N", 0.1646, 0.1666, 0.5933], ["N", 0.3329, 0.5035, 0.5926], ["N", 0.4996, 0.8357, 0.5925], ["N", 0.499, 0.3369, 0.5917], ["N", 0.6658, 0.6687, 0.5927], ["N", 0.8338, 0.0016, 0.5921], ["N", 0.6706, 0.1702, 0.5919], ["N", 0.8387, 0.5032, 0.5925], ["N", 1.0, 0.8332, 0.5919], ["N", 0.0018, 0.332, 0.5927], ["Ga", 0.1666, 0.6659, 0.5511], ["Ga", 0.3327, 0.9978, 0.5497], ["Ga", 0.1644, 0.167, 0.55], ["Ga", 0.3331, 0.5009, 0.5506], ["Ga", 0.4997, 0.8327, 0.5506], ["Ga", 0.5013, 0.3355, 0.5493], ["Ga", 0.6669, 0.6675, 0.5506], ["Ga", 0.8328, 0.0003, 0.5503], ["Ga", 0.668, 0.167, 0.5501], ["Ga", 0.8358, 0.5014, 0.5506], ["Ga", 0.9999, 0.8329, 0.5502], ["Ga", 0.0, 0.3334, 0.5509], ["N", 0.0, 0.5, 0.5364], ["N", 0.1667, 0.8333, 0.5364], ["N", 0.0, 0.0, 0.5364], ["N", 0.1667, 0.3333, 0.5364], ["N", 0.3333, 0.6667, 0.5364], ["N", 0.3333, 0.1667, 0.5364], ["N", 0.5, 0.5, 0.5364], ["N", 0.6667, 0.8333, 0.5364], ["N", 0.5, 0.0, 0.5364], ["N", 0.6667, 0.3333, 0.5364], ["N", 0.8333, 0.6667, 0.5364], ["N", 0.8333, 0.1667, 0.5364], ["Ga", 0.0, 0.5, 0.4941], ["Ga", 0.1667, 0.8333, 0.4941], ["Ga", 0.0, 0.0, 0.4941], ["Ga", 0.1667, 0.3333, 0.4941], ["Ga", 0.3333, 0.6667, 0.4941], ["Ga", 0.3333, 0.1667, 0.4941], ["Ga", 0.5, 0.5, 0.4941], ["Ga", 0.6667, 0.8333, 0.4941], ["Ga", 0.5, 0.0, 0.4941], ["Ga", 0.6667, 0.3333, 0.4941], ["Ga", 0.8333, 0.6667, 0.4941], ["Ga", 0.8333, 0.1667, 0.4941], ["N", 0.1667, 0.6667, 0.4803], ["N", 0.3333, 1.0, 0.4803], ["N", 0.1667, 0.1667, 0.4803], ["N", 0.3333, 0.5, 0.4803], ["N", 0.5, 0.8333, 0.4803], ["N", 0.5, 0.3333, 0.4803], ["N", 0.6667, 0.6667, 0.4803], ["N", 0.8333, 1.0, 0.4803], ["N", 0.6667, 0.1667, 0.4803], ["N", 0.8333, 0.5, 0.4803], ["N", 0.0, 0.8333, 0.4803], ["N", 1.0, 0.3333, 0.4803], ["Ga", 0.1667, 0.6667, 0.438], ["Ga", 0.3333, 1.0, 0.438], ["Ga", 0.1667, 0.1667, 0.438], ["Ga", 0.3333, 0.5, 0.438], ["Ga", 0.5, 0.8333, 0.438], ["Ga", 0.5, 0.3333, 0.438], ["Ga", 0.6667, 0.6667, 0.438], ["Ga", 0.8333, 1.0, 0.438], ["Ga", 0.6667, 0.1667, 0.438], ["Ga", 0.8333, 0.5, 0.438], ["Ga", 0.0, 0.8333, 0.438], ["Ga", 1.0, 0.3333, 0.438], ["N", 0.0, 0.5, 0.4242], ["N", 0.1667, 0.8333, 0.4242], ["N", 0.0, 0.0, 0.4242], ["N", 0.1667, 0.3333, 0.4242], ["N", 0.3333, 0.6667, 0.4242], ["N", 0.3333, 0.1667, 0.4242], ["N", 0.5, 0.5, 0.4242], ["N", 0.6667, 0.8333, 0.4242], ["N", 0.5, 0.0, 0.4242], ["N", 0.6667, 0.3333, 0.4242], ["N", 0.8333, 0.6667, 0.4242], ["N", 0.8333, 0.1667, 0.4242], ["Ga", 0.0, 0.5, 0.3819], ["Ga", 0.1667, 0.8333, 0.3819], ["Ga", 0.0, 0.0, 0.3819], ["Ga", 0.1667, 0.3333, 0.3819], ["Ga", 0.3333, 0.6667, 0.3819], ["Ga", 0.3333, 0.1667, 0.3819], ["Ga", 0.5, 0.5, 0.3819], ["Ga", 0.6667, 0.8333, 0.3819], ["Ga", 0.5, 0.0, 0.3819], ["Ga", 0.6667, 0.3333, 0.3819], ["Ga", 0.8333, 0.6667, 0.3819], ["Ga", 0.8333, 0.1667, 0.3819], ["N", 0.1667, 0.6667, 0.368], ["N", 0.3333, 1.0, 0.368], ["N", 0.1667, 0.1667, 0.368], ["N", 0.3333, 0.5, 0.368], ["N", 0.5, 0.8333, 0.368], ["N", 0.5, 0.3333, 0.368], ["N", 0.6667, 0.6667, 0.368], ["N", 0.8333, 1.0, 0.368], ["N", 0.6667, 0.1667, 0.368], ["N", 0.8333, 0.5, 0.368], ["N", 0.0, 0.8333, 0.368], ["N", 1.0, 0.3333, 0.368], ["H", 0.3333, 1.0, 0.346], ["H", 0.1667, 0.1667, 0.346], ["H", 0.3333, 0.5, 0.346], ["H", 0.5, 0.8333, 0.346], ["H", 0.6667, 0.6667, 0.346], ["H", 0.6667, 0.1667, 0.346], ["H", 0.8333, 0.5, 0.346], ["H", 0.0, 0.8333, 0.346], ["H", 1.0, 0.3333, 0.346], ["Ga", 0.0001, 0.498, 0.9996], ["Ga", 0.1658, 0.8315, 0.0014], ["Ga", 0.9958, 0.995, 0.0003], ["Ga", 0.1672, 0.3313, 0.9991], ["Ga", 0.3299, 0.6645, 0.9971], ["Ga", 0.3331, 0.1646, 0.0035], ["Ga", 0.4991, 0.5016, 0.0031], ["Ga", 0.6669, 0.8328, 0.9982], ["Ga", 0.505, 0.9989, 0.0013], ["Ga", 0.6681, 0.3334, 0.0012], ["Ga", 0.8331, 0.6697, 0.0005], ["Ga", 0.831, 0.1644, 0.9974], ["N", 0.1653, 0.6641, 0.0138], ["N", 0.3363, 0.9994, 0.0146], ["N", 0.1651, 0.1629, 0.0139], ["N", 0.3292, 0.4989, 0.014], ["N", 0.499, 0.829, 0.0131], ["N", 0.5002, 0.3315, 0.0148], ["N", 0.6674, 0.6691, 0.0144], ["N", 0.8322, 0.9998, 0.0134], ["N", 0.669, 0.1682, 0.0141], ["N", 0.8338, 0.5009, 0.0138], ["N", 0.0004, 0.833, 0.0147], ["N", 0.999, 0.3303, 0.0126], ["Ga", 0.1669, 0.6658, 0.0557], ["Ga", 0.334, 0.9994, 0.0566], ["Ga", 0.1656, 0.1663, 0.0562], ["Ga", 0.3317, 0.5003, 0.0558], ["Ga", 0.4997, 0.8315, 0.0554], ["Ga", 0.5006, 0.3333, 0.0568], ["Ga", 0.6675, 0.6683, 0.0562], ["Ga", 0.8327, 0.0001, 0.0554], ["Ga", 0.6677, 0.167, 0.056], ["Ga", 0.8341, 0.5007, 0.0559], ["Ga", 0.0, 0.8334, 0.0563], ["Ga", 0.9994, 0.3325, 0.0551], ["N", 0.0, 0.5, 0.07], ["N", 0.1667, 0.8333, 0.07], ["N", 0.0, 0.0, 0.07], ["N", 0.1667, 0.3333, 0.07], ["N", 0.3333, 0.6667, 0.07], ["N", 0.3333, 0.1667, 0.07], ["N", 0.5, 0.5, 0.07], ["N", 0.6667, 0.8333, 0.07], ["N", 0.5, 0.0, 0.07], ["N", 0.6667, 0.3333, 0.07], ["N", 0.8333, 0.6667, 0.07], ["N", 0.8333, 0.1667, 0.07], ["Ga", 0.0, 0.5, 0.1123], ["Ga", 0.1667, 0.8333, 0.1123], ["Ga", 0.0, 0.0, 0.1123], ["Ga", 0.1667, 0.3333, 0.1123], ["Ga", 0.3333, 0.6667, 0.1123], ["Ga", 0.3333, 0.1667, 0.1123], ["Ga", 0.5, 0.5, 0.1123], ["Ga", 0.6667, 0.8333, 0.1123], ["Ga", 0.5, 0.0, 0.1123], ["Ga", 0.6667, 0.3333, 0.1123], ["Ga", 0.8333, 0.6667, 0.1123], ["Ga", 0.8333, 0.1667, 0.1123], ["N", 0.1667, 0.6667, 0.1261], ["N", 0.3333, 1.0, 0.1261], ["N", 0.1667, 0.1667, 0.1261], ["N", 0.3333, 0.5, 0.1261], ["N", 0.5, 0.8333, 0.1261], ["N", 0.5, 0.3333, 0.1261], ["N", 0.6667, 0.6667, 0.1261], ["N", 0.8333, 1.0, 0.1261], ["N", 0.6667, 0.1667, 0.1261], ["N", 0.8333, 0.5, 0.1261], ["N", 0.0, 0.8333, 0.1261], ["N", 1.0, 0.3333, 0.1261], ["Ga", 0.1667, 0.6667, 0.1684], ["Ga", 0.3333, 1.0, 0.1684], ["Ga", 0.1667, 0.1667, 0.1684], ["Ga", 0.3333, 0.5, 0.1684], ["Ga", 0.5, 0.8333, 0.1684], ["Ga", 0.5, 0.3333, 0.1684], ["Ga", 0.6667, 0.6667, 0.1684], ["Ga", 0.8333, 1.0, 0.1684], ["Ga", 0.6667, 0.1667, 0.1684], ["Ga", 0.8333, 0.5, 0.1684], ["Ga", 0.0, 0.8333, 0.1684], ["Ga", 1.0, 0.3333, 0.1684], ["N", 0.0, 0.5, 0.1822], ["N", 0.1667, 0.8333, 0.1822], ["N", 0.0, 0.0, 0.1822], ["N", 0.1667, 0.3333, 0.1822], ["N", 0.3333, 0.6667, 0.1822], ["N", 0.3333, 0.1667, 0.1822], ["N", 0.5, 0.5, 0.1822], ["N", 0.6667, 0.8333, 0.1822], ["N", 0.5, 0.0, 0.1822], ["N", 0.6667, 0.3333, 0.1822], ["N", 0.8333, 0.6667, 0.1822], ["N", 0.8333, 0.1667, 0.1822], ["Ga", 0.0, 0.5, 0.2245], ["Ga", 0.1667, 0.8333, 0.2245], ["Ga", 0.0, 0.0, 0.2245], ["Ga", 0.1667, 0.3333, 0.2245], ["Ga", 0.3333, 0.6667, 0.2245], ["Ga", 0.3333, 0.1667, 0.2245], ["Ga", 0.5, 0.5, 0.2245], ["Ga", 0.6667, 0.8333, 0.2245], ["Ga", 0.5, 0.0, 0.2245], ["Ga", 0.6667, 0.3333, 0.2245], ["Ga", 0.8333, 0.6667, 0.2245], ["Ga", 0.8333, 0.1667, 0.2245], ["N", 0.1667, 0.6667, 0.2384], ["N", 0.3333, 1.0, 0.2384], ["N", 0.1667, 0.1667, 0.2384], ["N", 0.3333, 0.5, 0.2384], ["N", 0.5, 0.8333, 0.2384], ["N", 0.5, 0.3333, 0.2384], ["N", 0.6667, 0.6667, 0.2384], ["N", 0.8333, 1.0, 0.2384], ["N", 0.6667, 0.1667, 0.2384], ["N", 0.8333, 0.5, 0.2384], ["N", 0.0, 0.8333, 0.2384], ["N", 1.0, 0.3333, 0.2384], ["H", 0.3333, 1.0, 0.2604], ["H", 0.1667, 0.1667, 0.2604], ["H", 0.3333, 0.5, 0.2604], ["H", 0.5, 0.8333, 0.2604], ["H", 0.6667, 0.6667, 0.2604], ["H", 0.6667, 0.1667, 0.2604], ["H", 0.8333, 0.5, 0.2604], ["H", 0.0, 0.8333, 0.2604], ["H", 1.0, 0.3333, 0.2604], ["Ga", 0.593, 0.7988, 0.7113], ["La", 0.6763, 0.8401, 0.8692], ["O", 0.2071, 0.794, 0.7279], ["O", 0.9685, 0.7289, 0.6966], ["Ga", 0.9554, 0.0873, 0.8198], ["Ga", 0.9399, 0.8532, 0.7867], ["O", 0.3251, 0.8224, 0.8115], ["O", 0.6751, 0.3204, 0.858], ["O", 0.4921, 0.6138, 0.7026], ["O", 0.6682, 0.8716, 0.6459], ["Ga", 0.8325, 0.5172, 0.9471], ["O", 0.0736, 0.4142, 0.7549], ["O", 0.6779, 0.8424, 0.9583], ["O", 0.78, 0.2065, 0.7517], ["O", 0.6546, 0.3467, 0.6427], ["O", 0.315, 0.9714, 0.9105], ["La", 0.6652, 0.2058, 0.6793], ["O", 0.2685, 0.036, 0.7541], ["O", 0.9996, 0.987, 0.9599], ["La", 0.8848, 0.0602, 0.7428], ["O", 0.4637, 0.6295, 0.8735], ["O", 0.3442, 0.3218, 0.695], ["O", 0.5086, 0.0176, 0.6446], ["O", 0.627, 0.8574, 0.7494], ["Ga", 0.8363, 0.8589, 0.9345], ["La", 0.1391, 0.6567, 0.6845], ["O", 0.139, 0.8152, 0.6462], ["Ga", 0.6656, 0.5072, 0.6588], ["Ga", 0.4432, 0.9406, 0.8906], ["Ga", 0.0443, 0.0191, 0.8811], ["Ga", 0.8218, 0.4733, 0.8402], ["O", 0.3114, 0.651, 0.958], ["O", 0.7536, 0.689, 0.7809], ["Ga", 0.6479, 0.7831, 0.7848], ["O", 0.1913, 0.8498, 0.9624], ["Ga", 0.5014, 0.3441, 0.947], ["O", 0.0785, 0.0476, 0.7981], ["Ga", 0.3811, 0.6854, 0.8033], ["O", 0.6663, 0.3587, 0.9603], ["O", 0.3016, 0.3242, 0.786], ["O", 0.1415, 0.9986, 0.6926], ["O", 0.3527, 0.6877, 0.6479], ["O", 0.4821, 0.6, 0.7867], ["La", 0.1582, 0.6788, 0.9258], ["Ga", 0.5005, 0.8587, 0.6588], ["O", 0.906, 0.2827, 0.8759], ["O", 0.8953, 0.5569, 0.9099], ["O", 0.7807, 0.9106, 0.7001], ["O", 0.2017, 0.4775, 0.6938], ["Ga", 0.8477, 0.0105, 0.6655], ["O", 0.6148, 0.1155, 0.9065], ["O", 0.127, 0.1633, 0.9078], ["O", 0.8469, 0.1665, 0.6472], ["O", 0.7073, 0.7013, 0.9096], ["O", 0.5012, 0.5046, 0.6465], ["Ga", 0.0354, 0.3386, 0.6703], ["Ga", 0.9151, 0.3759, 0.7353], ["O", 0.9025, 0.5315, 0.7441], ["Ga", 0.0099, 0.8462, 0.6659], ["O", 0.8171, 0.0006, 0.913], ["O", 0.8091, 0.1548, 0.9581], ["O", 0.4637, 0.3684, 0.9113], ["Ga", 0.1262, 0.904, 0.7276], ["Ga", 0.1581, 0.1412, 0.9454], ["La", 0.9873, 0.2749, 0.9219], ["O", 0.7678, 0.402, 0.8012], ["O", 0.5223, 0.8499, 0.9103], ["Ga", 0.2871, 0.5952, 0.8687], ["O", 0.6582, 0.441, 0.6949], ["Ga", 0.3557, 0.4851, 0.6733], ["O", 0.5317, 0.4248, 0.7471], ["Ga", 0.1647, 0.1714, 0.6995], ["Ga", 0.5133, 0.9692, 0.8249], ["O", 0.821, 0.6665, 0.6458], ["Ga", 0.9972, 0.345, 0.841], ["La", 0.5728, 0.4483, 0.796], ["O", 0.0341, 0.7707, 0.8005], ["O", 0.8315, 0.6358, 0.8528], ["La", 0.455, 0.6006, 0.9248], ["O", 0.9003, 0.3464, 0.6963], ["O", 0.5109, 0.007, 0.9614], ["O", 0.4899, 0.4848, 0.9644], ["O", 0.3116, 0.6767, 0.7654], ["O", 0.0009, 0.1646, 0.6884], ["O", 0.4243, 0.0134, 0.8549], ["O", 0.1926, 0.3491, 0.647], ["Ga", 0.7474, 0.2288, 0.791], ["O", 0.9116, 0.9782, 0.8524], ["O", 0.8395, 0.6773, 0.9608], ["La", 0.43, 0.9514, 0.7489], ["O", 0.158, 0.2967, 0.96], ["O", 0.5049, 0.1602, 0.7147], ["O", 0.2627, 0.5342, 0.8286], ["O", 0.9645, 0.8771, 0.7459], ["O", 0.9664, 0.9645, 0.6451], ["O", 0.0063, 0.5134, 0.8351], ["La", 0.1666, 0.8433, 0.8438], ["Ga", 0.4918, 0.3178, 0.7152], ["O", 0.138, 0.1919, 0.7387], ["O", 0.5086, 0.8965, 0.6977], ["La", 0.3086, 0.4771, 0.745], ["O", 0.5602, 0.8217, 0.8165], ["O", 0.2685, 0.7497, 0.877], ["O", 0.9805, 0.493, 0.9595], ["O", 0.8274, 0.9481, 0.7911], ["O", 0.1944, 0.0485, 0.8593], ["O", 0.8879, 0.217, 0.8113], ["La", 0.4199, 0.2209, 0.8734], ["Ga", 0.7139, 0.1889, 0.873], ["O", 0.9749, 0.8541, 0.9028], ["Ga", 0.2104, 0.1465, 0.771], ["Ga", 0.8401, 0.6693, 0.8917], ["Ga", 0.3518, 0.9982, 0.9482], ["O", 0.1917, 0.497, 0.9019], ["O", 0.1045, 0.259, 0.8391], ["La", 0.7805, 0.6326, 0.7299], ["La", 0.0811, 0.6087, 0.7809], ["Ga", 0.663, 0.001, 0.9353], ["O", 0.023, 0.4808, 0.647], ["Ga", 0.2783, 0.3703, 0.8238], ["O", 0.6667, 0.0334, 0.851], ["O", 0.3366, 0.1617, 0.9602], ["O", 0.5647, 0.086, 0.7929], ["O", 0.4309, 0.3701, 0.8375]]}, "definitions": "The barrier for holes is the channel's valence edge less the insulator's, and that for electrons is the insulator's conduction edge less the channel's. By our own rule, the glass's valence edge passes over one filled level for every 20 anions, which in oxides usually puts it 0.2 to 0.7 eV under the highest, and with nitrogen can put it further. Its conduction edge passes over up to as many empty levels that are spread over fewer than ten atoms.", "run_times": ["r²SCAN and HSE06 on the channel's crystal (4 atoms): 11 s on 16 vCPUs (Intel Xeon).", "melt, quench and vibrations of the glass with PET-MAD, 6 runs (110 atoms): 2,266 to 2,457 s each on 4 vCPUs (AMD EPYC).", "r²SCAN relaxation of the glass in the DFT code, 6 runs (110 atoms): 172 to 294 s each on 16 vCPUs (AMD EPYC, Intel Xeon).", "levels of the glass in the DFT code, once with HSE06 and twice with dielectric-dependent PBE0, 6 runs (110 atoms): 344 to 837 s each on 16 vCPUs (AMD EPYC, Intel Xeon).", "melt and quench of the insulator on the channel with PET-MAD, 10 runs (292 atoms): 1,285 to 3,091 s each on 16 vCPUs (AMD EPYC).", "r²SCAN relaxation of the stack in the DFT code, 10 runs (382 atoms): 382 to 869 s each on 16 vCPUs (Intel Xeon)."]}